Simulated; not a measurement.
{"formula": "HfCo6As4", "space_group": "P-6m2", "property": "magnetic ground state among collinear orders", "method": {"name": "r²SCAN", "program": "dft", "known_error": "On metals of V to Ni other than oxides and halides in our tests, it told rightly whether a magnet has a net moment or is an antiferromagnet in 82 of 96, made strong magnets' net moments 14% too large on average, and gave moments to 13 of 22 that have no magnetic order. Its competing phases and elements may have used any of our builds. Put on one zero, their energies agreed within 0.13 meV per atom in nine of ten, but about one magnetic run in fifty ended in another state."}, "notes": ["The moments are spins alone, and a site's is that within a sphere whose radius is about 0.4 of its atom's shortest bond.", "A label such as Co1 counts that element's sites, in the structure's order.", "The values with spin–orbit coupling rest on a further run, with no atom moved and the spins started along c. All the others leave it out.", "r²SCAN puts the magnetic metals Cr, Fe and Co too low in energy beside many of their compounds, so one that has been made can seem unstable, most of all where that element is among its competing phases.", "Plain r²SCAN's moments in the antiferromagnetic metals that we tested were about right where the measured ones are large, but 1 to 2 μB too high where those are about 2 μB or less. Plain r²SCAN also gives moments, small or large, to many metals that have no magnetic order."], "caution": "Some of these results are doubtful; see the notes after them.", "structure": {"cell": {"a": 6.758, "c": 3.597}, "sites": [["Hf", "1a", 0, 0, 0], ["Co", "3j", 0.5331, 0.4669, 0], ["Co", "3k", 0.1991, 0.8009, 0.5], ["As", "1c", "1/3", "2/3", 0], ["As", "3k", 0.8135, 0.1865, 0.5]], "relaxed_in": "r²SCAN", "starting_structure": "a calculated one from the Alexandria database"}, "values": {"magnetic_order": "antiferromagnetic", "kind_of_order_is_decided_in_this_method": false, "net_moment_μB_per_formula_unit": 0.0, "site_moments_μB": {"Hf": [0.04, -0.04], "Co1": [1.02, -1.02, 0.98, -0.98], "Co2": [0.88, -0.88, 0.78, -0.78]}, "with_spin_orbit": {"sizes_of_spin_moments_μB": {"Co": {"from": 0.78, "to": 1.02}}}, "without_it_on_the_same_k_points": {"sizes_of_spin_moments_μB": {"Co": {"from": 0.78, "to": 1.02}}}, "list_of_orders": [{"order": "the ground state's order (spins opposed in 2/3 of the Co1–Co1 pairs at 2.68 Å, none of the Co2–Co2 pairs at 2.72 Å, none of the Co1–Co2 pairs at 2.74 Å and 2/3 of the Co2–Co2 pairs at 4.04 Å)", "energy_meV_per_magnetic_atom": -0.6}, {"order": "parallel spins", "energy_meV_per_magnetic_atom": 0}, {"order": "spins opposed in none of the Co1–Co1 pairs at 2.68 Å, none of the Co2–Co2 pairs at 2.72 Å, half of the Co1–Co2 pairs at 2.74 Å and none of the Co2–Co2 pairs at 4.04 Å", "energy_meV_per_magnetic_atom": 12.3}]}, "ground_state": {"method": "r²SCAN", "program": "dft", "energy_above_hull_meV_per_atom": 75}, "notes_on_the_results": {"notes": ["By their coarse meshes of k-points, the list's energies can be several meV off.", "The magnetic order is undecided, since the lowest states are too close to rank with confidence. One of them has a net moment of 4.3 μB per formula unit, and the values are for another. Spins are opposed in 2/3 of the Co1–Co1 pairs at 2.71 Å and in none of the Co2–Co2 pairs at 2.72 Å. The spins form (100) layers 1.6 to 2.2 Å apart, three up and three down.", "This is the lowest state found from 16 collinear starts. The list's distances and energies, per Co, are from rougher runs with fewer k-points, on the structure relaxed from parallel spins. With the two compared states relaxed and with the full k-points, this state lies 3.2 meV per Co below parallel spins. The list leaves out further states, from +18.3 up.", "In its magnetic order, a distortion shifts atoms by up to 0.02 Å, which is averaged out in the structure that is given."]}}